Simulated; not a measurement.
{"formula": "Fe4CoSi", "space_group": "P4/mmm", "property": "plasma frequency and Fermi velocity", "method": {"name": "r²SCAN", "program": "The DFT code and BoltzTraP2 26.3.1", "known_error": "In our tests on 28 metals, its plasma frequencies missed the measured ones by 13% in the median and were mostly too high, most of all in the magnets Fe and FeSn, at 1.7 and 2.6 times the measured."}, "notes": ["BoltzTraP2 interpolated the bands from 387 irreducible k-points. The sums over the Fermi surface are at 300 K, without spin–orbit coupling. The plasma frequency is Drude's, unscreened. All electrons are taken to have one mean free path λ, which isn't calculated. Correlations that make electrons heavier are left out.", "These are the figures of the magnetic order that is given, and can change much with that order.", "The remaining notes are on the crystal's structure and ground state.", "r²SCAN puts the magnetic metals Cr, Fe and Co too low in energy beside many of their compounds, so one that has been made can seem unstable, most of all where that element is among its competing phases.", "r²SCAN can give a metal moments that are too large, or that the real one lacks, and can choose the wrong order."], "caution": "The crystal's structure or ground state is in some doubt; see the notes after the results.", "structure": {"cell": {"a": 2.846, "c": 8.261}, "sites": [["Fe", "2g", 0, 0, 0.3391], ["Fe", "2h", 0.5, 0.5, 0.1703], ["Co", "1a", 0, 0, 0], ["Si", "1d", 0.5, 0.5, 0.5]], "relaxed_in": "r²SCAN", "starting_structure": "a calculated one from the Alexandria database"}, "values": {"plasma_frequency_eV": 3.48, "rms_fermi_velocity_1e5_m_per_s": 3.22, "resistivity_times_mean_free_path_1e-16_ohm_m2": 15.7, "lowest_plasma_frequency_eV": 1.06, "highest_plasma_frequency_eV": 4.19, "resistivity_times_mean_free_path_along_best_axis_1e-16_ohm_m2": 11.0, "resistivity_times_mean_free_path_along_worst_axis_1e-16_ohm_m2": 106}, "ground_state": {"method": "r²SCAN", "program": "dft", "energy_above_hull_meV_per_atom": 69, "magnetic_order": "antiferromagnetic"}, "notes_on_the_results": {"notes": ["The plasma frequency is 4.19 eV in the ab plane and 1.06 along c, with a root mean square of 3.48. On their own k-mesh, these sums have 0.50 states per eV and atom at the Fermi level.", "The resistivity times λ is 11.0 × 10⁻¹⁶ Ω m² in the ab plane and 106 along c, with a harmonic mean of 15.7.", "The remaining notes are on the crystal's structure and ground state.", "Against the structure on which the magnetic orders were first compared, the lowest one's relaxation strains the crystal by up to 2.4%."]}, "run_times": {"this_property": ["r²SCAN single point with band energies, 5 runs (12 atoms, 676 k-points, spin-polarised): from 12 s (bands at 70 k-points) to 33 s (bands at 387 k-points) on 16 vCPUs (AMD EPYC), summing to 2.0 min.", "BoltzTraP2, band interpolation and Boltzmann transport, 3 runs (12 atoms, 18 bands): from 8 s (70 irreducible k-points) to 10 s (387 irreducible k-points) on 4 vCPUs (AMD EPYC), summing to 26 s.", "Together these used 33 vCPU-minutes."]}}